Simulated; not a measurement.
{"property": "binding energies and charge levels of a defect pair", "host": "SiGe, ordered as zinc blende (the real alloy is random)", "formula": "SiGe", "space_group": "F-43m", "defect": "As on a site of Si next to Sb on a site of Si", "symbol": "As_Si–Sb_Si", "method": "The defects' values and the gaps are calculated by DFT, and not measured. The main ones are the hybrid HSE06's, with r²SCAN's beside them where those were obtained. The program is the DFT code, a plane-wave PAW code, at 420 eV, with one mean-value k-point in each supercell. In every functional the cell is held at r²SCAN's lattice, and the host's sites and the distances between them are r²SCAN's. At each charge r²SCAN relaxed many starts in the small cell (sites, bonds made or broken, spins and random moves), and the best of those in the main cell. HSE06 then relaxed the best few at the charges that might be stable, with further starts where a carrier might settle on one atom. In the main cell the lowest states' energies add r²SCAN's change from that k-point to a 2×2×2 mesh. Charged cells have Kumagai and Oba's correction (Phys. Rev. B 89, 195205), by our own code, with the static permittivity. Band edges are the perfect crystal's in the same functional, a hybrid's from a coarse mesh plus r²SCAN's change to a fine one, and they aren't shifted to the measured gap. As a check of the size, r²SCAN's lowest structures were relaxed again in the large cell. There is no spin–orbit coupling, dispersion term or vibrational energy. Each run's spin is collinear and fixed. Open shells with no net spin were tried only on dangling bonds in a covalent crystal, or where some moments had turned over by themselves. Holes on separate anions were mostly tried only with parallel spins, so their net spin is undecided.", "known_error": "Against 60 measured levels of pairs, most of them in Si and none a deep one in an oxide, this method's HSE06 missed by 0.09 eV on average and by at most 0.42, so close levels or spins may be in the wrong order, and 14 of the 60 came out metastable or at or beyond a band's edge. Against 18 measured binding energies HSE06 missed by 0.21 eV on average and by at most 0.74, nearly always binding too strongly. Other functionals' values weren't checked against measurements. Levels in wide-gap oxides and nitrides are probably less sure, since they move with the share of exact exchange. The large cell moved about 95% of r²SCAN's levels and bindings by 0.09 eV or less, though it tends to move a layered host's further. Searching 61 defects again, with three times the random moves, found a lower state in HSE06 for 5 of them, by 0.2 to 0.5 eV, and at 7 of 183 stable charges.", "definitions": "The two parts are nearest neighbours of their kinds of site, and an interstitial lies beside its partner or on an atom beside it. A binding energy is the separate parts' energy less the pair's, so it's positive where they attract. At a fixed charge the parts share it in the cheapest way that their counted states allow, which may leave a hole (h⁺) or an electron (e⁻) to the crystal. At a given Fermi level each has its own stable charge, and electrons come and go at that level. A neutral defect is the lowest of its neutral state and its charged ones with their carriers given to the crystal, at the band's edge or self-trapped. Each charge has the lowest sites, shape and spin that were found for it, so a level may join states on unlike sites. Levels are thermodynamic. Stable charges, structures and unlabelled values are HSE06's. A level at or just beyond an edge is of a localised state, and may lie inside the real gap, above all where HSE06's is too narrow. Another functional's values are for the same charges, from its own valence band, and may lie outside its own gap. They're left out where no such state was obtained in it, or its lowest isn't counted. A state isn't counted if a carrier has over 30% of its weight spread on the far half of the atoms, so shallow, hydrogen-like levels are missing, and such a donor or acceptor shows as charged across the gap. Nor is one in which the host breaks down at an extreme charge, by joining its anions with more holes than the parts bring or by further atoms leaving their sites, though most that have a milder charge's shape do count, as do most pairs with v_O at +2. Such states weren't searched in full. A state's energy is its cell's less the perfect cell's, with its electrons exchanged at the valence band's top and no reservoir for its atoms. Its nearest atoms are in Å from its middle. An atom's moment is the spin in its share of the cell, which can be a neighbour's dangling bond's. A small v is a vacancy.", "notes_with_values_in_HSE06_unless_they_name_another_method": [], "band_gap_eV": {"HSE06": 1.1, "r2SCAN": 0.77}, "binding_energies": {"at_fixed_charge": [{"reaction": "As_Si(+1) + Sb_Si(+1) → As_Si–Sb_Si(+2)", "binding_eV": {"HSE06": -0.29, "r2SCAN": -0.28, "r2SCAN_in_the_large_cell": -0.28}}, {"reaction": "As_Si(+1) + Sb_Si(+1) + e⁻ → As_Si–Sb_Si(+1)", "binding_eV": {"HSE06": -0.11}}], "by_fermi_level_in_HSE06": [{"fermi_level": "the valence band's top", "reaction": "As_Si(+1) + Sb_Si(+1) → As_Si–Sb_Si(+2)", "binding_eV": {"HSE06": -0.29}}, {"fermi_level": "mid-gap", "reaction": "As_Si(+1) + Sb_Si(+1) → As_Si–Sb_Si(+2)", "binding_eV": {"HSE06": -0.29}}, {"fermi_level": "the conduction band's bottom", "reaction": "As_Si(+1) + Sb_Si(+1) + e⁻ → As_Si–Sb_Si(+1)", "binding_eV": {"HSE06": -0.11}}], "between_neutral_defects_in_HSE06": {"binding_eV": {"HSE06": -0.11}, "with_their_carriers_in_the_crystal": ["As_Si–Sb_Si(+1)", "As_Si(+1)", "Sb_Si(+1)"]}, "further_apart_in_r2SCAN": {"charge": 2, "about": "Some pairings beyond nearest neighbours, on the nearest pair's kinds of site, each relaxed once at its spin, with no search. A negative energy means that it's bound more strongly.", "pairings": [{"sites_apart_Å": 5.55, "energy_above_the_nearest_pair_eV": {"r2SCAN": -0.08}}]}}, "stable_charges_in_HSE06": [2, 1], "charge_transition_levels": [{"transition": "(+2/+1)", "above_valence_band_eV": {"HSE06": 0.91, "r2SCAN": 0.62, "r2SCAN_in_the_large_cell": 0.61}, "below_conduction_band_in_HSE06_eV": 0.18}], "parts_alone": {"As_Si": {"stable_charges_in_HSE06": [1], "charge_transition_levels": []}, "Sb_Si": {"stable_charges_in_HSE06": [1], "charge_transition_levels": []}}, "states": [{"method": "HSE06, with r²SCAN's change to the finer mesh in its energy", "charge": 2, "stable_for_fermi_levels_eV": [0.0, 0.91], "net_spin_μB": 0, "structure": "One Sb lies on a 4-fold site of Si, with 4 Ge at 2.61 Å. One As lies on a 4-fold site of Si, with 4 Ge at 2.46 to 2.49 Å. Those two atoms are 3.99 Å apart.", "energy_eV": {"HSE06": -10073.233}, "of_which_Kumagai_Oba_correction_eV": 0.497, "nearest_atoms": ["Sb 0.00 1.41 1.41", "As 0.00 -1.41 -1.41", "Ge -1.56 -0.06 -0.07", "Ge -1.46 -2.83 -2.83", "Ge 1.41 0.06 -2.83", "Ge 1.42 -2.83 0.06", "Ge 1.49 2.92 -0.11", "Ge 1.49 -0.11 2.92", "Ge -1.53 2.91 2.90"]}, {"method": "HSE06, with r²SCAN's change to the finer mesh in its energy", "charge": 1, "stable_for_fermi_levels_eV": [0.91, 1.1], "net_spin_μB": 1, "structure": "One As lies on a 4-fold site of Si, with 4 Ge at 2.48 to 2.50 Å. One Sb lies on a 4-fold site of Si, with 4 Ge at 2.61 to 2.62 Å. Those two atoms are 3.95 Å apart. No atom near it has a moment of 0.1 μB.", "energy_eV": {"HSE06": -10072.321}, "of_which_Kumagai_Oba_correction_eV": 0.169, "nearest_atoms": ["As 1.40 -1.39 -0.02", "Sb -1.40 1.39 0.02", "Ge 0.07 -0.07 1.61", "Ge 2.82 -2.82 1.44", "Ge -0.06 -2.85 -1.44", "Ge 2.85 0.06 -1.44", "Ge -2.90 2.90 1.52", "Ge 0.11 2.91 -1.49", "Ge -2.90 -0.11 -1.50"]}, {"method": "HSE06, with r²SCAN's change to the finer mesh in its energy", "charge": 0, "stable_for_fermi_levels_eV": null, "net_spin_μB": 0, "structure": "One As lies on a 4-fold site of Si, with 4 Ge at 2.49 to 2.51 Å. One Sb lies on a 4-fold site of Si, with 4 Ge at 2.61 to 2.63 Å. Those two atoms are 3.90 Å apart.", "energy_eV": {"HSE06": -10071.207}, "of_which_Kumagai_Oba_correction_eV": 0}], "search": {"charges_tried": [-2, -1, 0, 1, 2, 3, 4], "r2SCAN_relaxations_in_the_small_cell": 251, "r2SCAN_relaxations_in_the_main_cell": 18, "HSE06_relaxations": 5}, "host_crystal": {"lattice": "relaxed in r²SCAN", "primitive_cell_Å": ["2.7725 -2.7725 0.0000", "-2.7725 0.0000 -2.7724", "2.7725 2.7725 0.0000"], "atoms_Å": ["Ge 2.7725 2.7725 0.0000", "Si 1.3863 -1.3863 -1.3862"], "static_permittivity_in_r2SCAN_xx_yy_zz": [13.0, 13.0, 13.0], "supercells": {"small": {"atoms": 64, "nearest_image_Å": 11.1}, "main": {"atoms": 216, "nearest_image_Å": 16.6, "matrix": [[3, 6, 3], [3, 0, 3], [3, 0, -3]], "k_point": [0.23, -0.23, -0.25]}, "large": {"atoms": 512, "nearest_image_Å": 22.2}}}, "run_times": ["search of many r²SCAN relaxations, four at a time, in the small cell, 11 runs (64 atoms): 399 to 1,245 s each on 16 vCPUs (AMD EPYC).", "r²SCAN relaxation, in the main cell, 20 runs: 5 to 9 s each on one H100.", "HSE06 band edges, in the primitive cell (2 atoms): 12 s on 32 vCPUs (AMD EPYC).", "r²SCAN band edges, in the primitive cell, 2 runs (2 atoms): 7 to 19 s each on 32 vCPUs (AMD EPYC).", "HSE06 relaxation, in the main cell, 6 runs: 10 to 27 s each on one H100.", "r²SCAN single point, in the main cell on 2×2×2 k-points, 11 runs: 7 to 14 s each on one H100.", "r²SCAN single point, in the main cell, 5 runs: 4 to 6 s each on one H100.", "r²SCAN relaxation, in the large cell, 4 runs: 13 to 26 s each on one H100."]}